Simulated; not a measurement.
{"formula": "CuRhF6", "space_group": "R-3", "property": "lattice thermal conductivity", "of": {"temperature_K": 300}, "method": {"name": "the phonons' Boltzmann equation with three-phonon, four-phonon and isotope scattering but none by spins, and wave-like tunnelling between branches, on forces from r²SCAN", "program": "The DFT code, phono3py 4.13 and FourPhonon 1.3, with our own scripts for the force constants and the isotopes' scattering", "known_error": "In our test of r²SCAN near 300 K on 44 crystals that are bonded in three dimensions, it lay typically 13% above single crystals' measured values and 50% above polycrystals', and one in ten was off by a factor of 2. None of those was a metal or a magnet, or held hydrogen. Our tests used an earlier version of our scripts."}, "notes": ["The conductivity is a mean over directions, for the perfect lattice as it is at 0 K, whether or not that survives to this temperature.", "The force constants were fitted to the forces in 170 randomly displaced supercells, with Born charges found by perturbation theory with PBEsol+U, on the crystal as relaxed in that, with a U of 7 eV on Cu and 3.5 eV on Rh.", "The forces are those of the ferromagnetic state that was calculated, at 0 K. Heat that the spins carry is left out, and so is their scattering of phonons. That scattering would lower the lattice's part, above all where the spins are disordered. In our test at 300 K, MnF₂, MnO and MnTe, and NiO and Fe₂O₃ with a U, came out at 0.7 to 1.4 times their measured conductivities, but Cr₂O₃ at 3.4 times.", "The strongest bonds set the cubic forces' share, which says little of a loosely held atom.", "The carriers' medians are weighted by the heat that each mode carries, and that of the free path needn't be the product of the other two. These medians follow whichever modes still carry the heat, so more scattering can raise them.", "Branches are counted from the lowest at each wavevector.", "The phonons' mesh has 1,089 wavevectors, and a listed mode's share of the heat is that of all its equivalent wavevectors together. The modes nearest Γ also stand for the longer waves that the mesh misses, so their shares, and those of the lowest frequencies, depend on the mesh.", "Tunnelling between branches is in the conductivity, and is left out of the shares of the heat and of the medians.", "The crystal is taken as perfectly ordered, and any mixing of its elements on one kind of site, as in a solid solution, would usually lower the conductivity, and greatly if their masses differ widely.", "The heat capacity and the diffusivity too are the vibrations' alone.", "Wavevectors q are in the reciprocal axes of the conventional cell.", "The remaining notes are on the crystal's structure and ground state.", "r²SCAN can choose the wrong magnetic order, or give one to a crystal that really has none."], "caution": "Some of these results are doubtful; see the notes after them.", "structure": {"cell": {"a": 4.855, "c": 13.453}, "sites": [["Cu", "3a", 0, 0, 0], ["Rh", "3b", 0, 0, 0.5], ["F", "18f", -0.001, 0.3478, 0.25]], "relaxed_in": "r²SCAN", "starting_structure": "a calculated one from the Open Quantum Materials Database"}, "values": {"conductivity_W_per_m_K": 11, "conductivity_by_axis_W_per_m_K": {"a": 9.2, "b": 9.2, "c": 14}, "isotopically_pure_conductivity_W_per_m_K": 11, "conductivity_in_100_nm_grains_W_per_m_K": 7.7, "conductivity_by_axis_within_one_100_nm_grain_W_per_m_K": {"a": 6.7, "b": 6.7, "c": 9.8}, "frequency_below_which_heat_is_carried_in_100_nm_grains_cm-1": {"50%": 88, "90%": 190}, "percent_of_heat_by_the_lowest_three_branches_in_100_nm_grains": 84, "lattice_thermal_diffusivity_mm2_per_s": 3.6, "isochoric_heat_capacity_MJ_per_m3_K": 2.97, "heat_carriers": {"median_free_path_nm": 27, "median_speed_km_per_s": 3.2, "median_lifetime_ps": 8.1, "percent_of_heat_capacity_that_carries_half_the_heat": 2.4}, "frequency_below_which_heat_is_carried_cm-1": {"50%": 76, "90%": 164}, "percent_of_heat_by_frequency_cm-1": {"0 to 25": 7, "25 to 50": 22, "50 to 75": 20, "75 to 100": 22, "100 to 125": 13, "125 to 150": 5, "150 to 175": 2, "175 to 200": 3, "200 to 225": 2, "over 225": 5}, "percent_of_heat_by_branch": {"1": 35, "2": 32, "3": 22, "4": 1, "5": 1, "6": 2, "7 to 24": 8}, "modes_that_carry_the_most_heat": [{"branch": 2, "at": "q = (1/11, 0, 0)", "equivalent_wavevectors": 6, "frequency_cm-1": 21, "speed_km_per_s": 4.3, "lifetime_ps": 63, "percent_of_heat": 4.7}, {"branch": 3, "at": "q = (1/11, 0, 0)", "equivalent_wavevectors": 6, "frequency_cm-1": 33, "speed_km_per_s": 5.2, "lifetime_ps": 26, "percent_of_heat": 2.8}, {"branch": 1, "at": "q = (1/11, 0, 0)", "equivalent_wavevectors": 6, "frequency_cm-1": 20, "speed_km_per_s": 3.9, "lifetime_ps": 46, "percent_of_heat": 2.8}, {"branch": 2, "at": "q = (0, 1/11, 1/3)", "equivalent_wavevectors": 6, "frequency_cm-1": 29, "speed_km_per_s": 3.4, "lifetime_ps": 52, "percent_of_heat": 2.4}, {"branch": 1, "at": "q = (1/11, 0, 1/3)", "equivalent_wavevectors": 6, "frequency_cm-1": 26, "speed_km_per_s": 2.4, "lifetime_ps": 73, "percent_of_heat": 1.7}, {"branch": 3, "at": "q = (0, 0, 1/3)", "equivalent_wavevectors": 2, "frequency_cm-1": 43, "speed_km_per_s": 5.1, "lifetime_ps": 30, "percent_of_heat": 1.4}, {"branch": 3, "at": "q = (1/11, 0, 1/3)", "equivalent_wavevectors": 6, "frequency_cm-1": 54, "speed_km_per_s": 5.0, "lifetime_ps": 13, "percent_of_heat": 1.3}, {"branch": 1, "at": "q = (0, 1/11, 1/3)", "equivalent_wavevectors": 6, "frequency_cm-1": 27, "speed_km_per_s": 2.7, "lifetime_ps": 41, "percent_of_heat": 1.2}], "heat_capacity_weighted_anharmonic_linewidth_percent_of_frequency": 2.4, "cubic_forces_at_classical_thermal_displacements_percent_of_harmonic": 18, "four_phonon_percent_of_heat_carrying_phonons_scattering": 6, "tunnelling_percent_of_conductivity": 3}, "ground_state": {"method": "r²SCAN", "program": "dft", "energy_above_hull_meV_per_atom": 0, "magnetic_order": "ferromagnetic"}, "notes_on_the_results": {"notes": ["Those differ slightly, which adds to the error of any difference between the runs, and can by itself fail a check.", "The Born charges and ε∞ were averaged over the lattice's symmetry, which moved the charges by up to 14% of the largest one.", "The isotopes' scattering is by Tamura's formula, with each atom's density of modes from our own sum over 41,666 wavevectors, in place of phono3py's widths.", "The conductivity along c may not be converged, since the mesh of phonons has no more wavevectors along c than the coarser one that checks it.", "The conductivity would be 7% higher without four-phonon scattering, and 2% lower in the relaxation-time approximation.", "Our own correction for the longest sound waves, which phono3py's mesh samples poorly, gives 9% of the conductivity.", "The grains' walls are taken to scatter every phonon. The conductivity in grains includes 0.36 W/(m K) of tunnelling, which was calculated again with the walls' scattering added to the modes' widths. The values by axis within one grain include tunnelling.", "Tunnelling isn't calculated again for the mean values without four-phonon scattering and with one isotope of each element, but is held at 0.36 W/(m K).", "By the fitted force constants, the lowest optical mode at Γ is 168 cm⁻¹, with 100% of its kinetic energy on F; and the lowest mode of the waves that double the cell, at q = (0, 1/2, 1), is 90 cm⁻¹, with 42% of its kinetic energy on Rh, 33% on F and 25% on Cu. A mode can be low because its atoms are heavy, so these shares needn't show which atom is held most loosely.", "A separate calculation of its harmonic spectrum, by frozen waves, found no imaginary mode at its own wavevectors.", "The remaining notes are on the crystal's structure and ground state.", "Without a U, the gap in r²SCAN of a compound with moments on an open d shell can be several times too narrow.", "The ground state leaves out spin–orbit coupling, which is strong on Rh, and can change or remove the moments, and with them the order and any gap."]}, "run_times": {"this_property": ["Drawing of randomly displaced supercells: 2 s on 4 vCPUs (AMD EPYC).", "r²SCAN single point, 174 runs (spin-polarised): from 18 s (32 atoms, 45 k-points) to 1.9 min (40 atoms, 98 k-points) on 16 vCPUs (AMD EPYC), summing to 1.7 h.", "PBEsol+U single point, 5 runs (8 atoms, 100 k-points, spin-polarised): 10 s to 2.2 min each on 4 vCPUs (AMD EPYC), summing to 7.8 min.", "PBEsol+U search for the lowest filling of the orbitals, 3 runs (8 atoms, 3×3×3 k-mesh, spin-polarised, light settings): 6 to 61 s each on 4 vCPUs (AMD EPYC), summing to 1.8 min.", "PBEsol+U single point, 7 runs (8 atoms, spin-polarised): from 7 s (60 k-points, light settings) to 29 s (100 k-points) on 4 vCPUs (AMD EPYC), summing to 1.8 min.", "PBEsol+U single point, 2 runs (8 atoms, spin-polarised): 13 s (432 k-points) and 19 s (480 k-points) on 16 vCPUs (AMD EPYC).", "PBEsol+U relaxation (8 atoms, 6×6×6 k-mesh, spin-polarised, 18 steps): 81 s on 4 vCPUs (AMD EPYC).", "PBEsol+U relaxation, 2 runs (8 atoms, 210 k-points, spin-polarised): 12 s (2 steps) and 28 s (10 steps) on 16 vCPUs (AMD EPYC).", "PBEsol+U single point with band energies, 2 runs (8 atoms, 432 k-points, spin-polarised): 13 s (bands at 45 k-points) and 24 s (bands at 657 k-points) on 16 vCPUs (AMD EPYC).", "PBEsol+U DFPT permittivity and Born charges with their ground state (8 atoms, 252 k-points, further k-points of its own for the field's response, spin-polarised): 61 s on 16 vCPUs (AMD EPYC).", "phono3py and FourPhonon, phonon Boltzmann transport with three-phonon scattering and randomly sampled four-phonon processes, after a fit of force constants to given forces (8 atoms, 1,089 three-phonon q-points): 3.4 min on 16 vCPUs (AMD EPYC).", "Together these used 30 vCPU-hours."]}}